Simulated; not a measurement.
{"formula": "Ti2MoSi", "space_group": "P4/mmm", "property": "optical response and colour of a metal", "method": {"name": "r²SCAN", "program": "dft", "known_error": "In our tests on 21 metals, its reflectance near 633 nm missed the measured one by 4 percentage points in the median, but by 19 to 28 in copper, TiN and AuAl₂, and in an earlier test by 38 in VN."}, "notes": ["The spectrum is that of independent particles, without local fields or spin–orbit coupling. The free electrons' damping isn't calculated, but taken as 0.1 eV. The transitions between bands are smeared by 0.1 eV, and their lifetimes, which would smooth peaks and dips, are left out.", "A reflectance is a flat surface's at normal incidence, and the colour is that of its mirror reflection in daylight. They and ε are means over polarisations. The film is free-standing and has that mean ε, and the sunlight is AM1.5G. The sphere is far smaller than the wavelength, and a value for a range is a mean over photon energy.", "The lowest plasmon is taken as the first energy at which ε₁ rises through zero with an ε₂ under 2, or under 5 if that zero is sharp. The strongest peak of energy loss can lie far higher. Over 8 eV ε₁ often grazes zero, so the plasmon can be many eV wide, and another zero could have counted. Its energy hasn't been tested against measurement."], "values": {"unscreened_plasma_energy_of_free_electrons_eV": 3.99, "least_unscreened_plasma_energy_over_polarisations_eV": 3.64, "polarisation_of_plasmon_and_onset": "along c", "lowest_plasmon_eV": 19.5, "interband_onset_eV": null, "reflectance_percent": {"450 nm": 56, "550 nm": 56, "633 nm": 57, "650 nm": 56}, "permittivity_at_633_nm": {"ε1": 9.1, "ε2": 31}, "interband_ε2": {"0.5 eV": 43, "0.75 eV": 31, "1 eV": 33, "1.25 eV": 32, "1.5 eV": 29, "2 eV": 30, "3 eV": 25, "5 eV": 14}, "colour_CIELAB": {"L*": 80, "a*": 1, "b*": 1, "C*": 2}, "sunlight_absorbed_by_an_opaque_piece_percent": 42, "daylight_through_a_10_nm_film_percent": 16, "width_of_hyperbolic_range_eV": 0.0, "absorption_of_a_small_sphere_in_water_um2_per_um3": {"400 to 700 nm": 9.4, "700 to 1350 nm": 3.9}, "mean_interband_ε2_from_800_to_2500_nm": 33}, "structure": {"cell": {"a": 4.209, "c": 3.379}, "sites": [["Ti", "2e", 0, 0.5, 0.5], ["Mo", "1a", 0, 0, 0], ["Si", "1c", 0.5, 0.5, 0]], "relaxed_in": "r²SCAN", "starting_structure": "a calculated one from the Alexandria database"}, "ground_state": {"method": "r²SCAN", "program": "dft", "energy_above_hull_meV_per_atom": 57, "magnetic_order": "none"}, "notes_on_the_results": {"notes": ["The free electrons' plasma energy is 3.99 eV (3.6 across c and 4.6 along c). The plasmon is given for light polarised along c, where the crystal conducts best. That polarisation's ε₁ first rises through zero at 0.83 eV, but with an ε₂ of 38 that is too damped to count as a plasmon. The lowest zero that is sharp, or has little loss, is the plasmon at 19.50 eV.", "For light polarised along c, the ε₂ of the transitions between bands is already over 1 at 0.3 eV, the lowest energy that is looked at, so no onset is given. A clear window, in which it stays under 1 just above the plasmon, is looked for only where the plasmon lies under 5 eV.", "At 633 nm, depending on the polarisation, it reflects 56% across c and 59% along c, a contrast of 3 points.", "The absorption of a small sphere of it in water has no strong, clear peak between 0.5 and 5 eV, but rises to 39 μm² per μm³ by 5 eV. The sphere's plasmon needs ε₁ near −3.5 and a small ε₂.", "From 4.33 eV to 4.85 eV, ε₁ is negative for one polarisation and positive for another, and that is the widest of several such stretches. But to count as hyperbolic it has to be larger in size than ε₂ in both, and no such range is 0.05 eV wide. Within that stretch it comes nearest at 4.56 eV, where ε is −2.1 + 14i across c and 1.8 + 12i along c."]}, "run_times": {"this_property": ["r²SCAN single point with independent-particle optics (4 atoms, 900 k-points, 225-point k-mesh for the optics, 56 bands, k·p interpolation between the k-points): 37 s on 4 vCPUs (Intel Xeon)."]}}